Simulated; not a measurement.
{"step": "Ru(cyclo[CCHCHCHCH])(Cp)* → Ru(Cp)* + cyclo[CCHCHCHCH]*", "abbreviations": {"Cp": "cyclopentadienyl, C5H5"}, "face": "Ru(10-15)", "about": "Part of a network of reactions for the thermal atomic layer deposition of Ru on itself. The slab was cut from the crystal at rev-vdW-DF2's lattice (a = 2.711, c = 4.276 Å), and is 7.2 Å thick, with its lowest 50% of atoms held. It has narrow (0001) terraces, between steps of both close-packed sorts. In rev-vdW-DF2's tests of this slab with Cl, CO and an adatom, a finer k-mesh than the energies' moved an energy of adsorption by up to 0.01 eV (0.6%), a wider cell (where the site was the same) by 0.01 eV (0.6%), and more held layers by 0.13 eV (7.0%), where the percentages are of those energies' mean size.", "method": "Plane-wave PAW DFT in our DFT code. rev-vdW-DF2 made the structures and vibrations, from starts that learned potentials proposed, and r²SCAN+rVV10, optB88-vdW and RPBE are single points on those structures. optB88-vdW is close kin to rev-vdW-DF2, so their agreement shows little, and RPBE has no dispersion, so it binds large fragments too weakly. A star marks what is adsorbed. Each fragment is alone in its cell on a clean face, where a film that grows is crowded and rough. Energies are electronic, with no zero-point energy unless they say so. The slab is Ru100, with its lowest 50 atoms held, in a cell of 1.69 nm² by 25 Å, with a dipole correction. Its k-mesh is 2×2 shifted for structures and 2×2 shifted for energies, which are extrapolated from a Gaussian smearing of 0.2 eV. Each energy had a search for lower electronic states. rev-vdW-DF2's also tested for a magnet, and the other methods have spin only where it found one. Wavenumbers are with the slab held still, so by the reduced mass the stretch of a bond to one of its atoms is too low, by up to about half where that atom is much the lighter. Reactants and products are each at their lowest found, and apart, from runs that aren't among those timed here. Atoms count as bonded within 1.22 times the sum of their covalent radii plus 0.1 Å, and hollows of different stacking aren't told apart.", "search": "The learned potential PET-MAD began 32 scans, and refined the lowest, which it also tried at 24 other places. Another learned potential climbed from 32 copies of the lowest tops. DFT tried 3 of the lowest paths, and a lower one may exist. Moves between sites and conformers are taken to be faster than the step. One calculator jumped between all these structures, which is the likely cause of any warning on its trajectory's energy.", "known_errors": ["Against 15 barriers of small molecules on Ru, Rh, Ir and NiAl, derived from measurements (three are those of functionals that match molecular beams, one of them RPBE), the mean absolute error was 0.41 eV (46% of the mean size) in rev-vdW-DF2, 0.50 (55%) in r²SCAN+rVV10, 0.35 (39%) in optB88-vdW and 0.16 (18%) in RPBE. On average rev-vdW-DF2 put the 7 from the gas 0.56 eV (77%) too low, the 5 splittings on the surface 0.29 eV (31%) too low and the 3 recombinations 0.28 eV (22%) too high. In rev-vdW-DF2, 29 differences between them of over 0.2 eV (0.87 on average) were 58% off, and 86% had the right sign. So rev-vdW-DF2 missed our pass mark (0.2 eV and 25%, with differences under 50% off and 85% right in sign). RPBE met it. Trends between faces are barely tested. No measured case had a halogen, a precursor or a large ligand, or was on Mo or a silicide.", "In all 26 whole reactions that were checked against tabulated enthalpies (of metal halides, carbonyls and RuO₄), all four methods put the way from the gaseous precursor to the film too far uphill, by a mean 1.6 to 1.9 eV a molecule (47% to 57% of the mean size). Their spread doesn't show this error, and how it's shared among the steps is unknown.", "A random 162 steps were searched again on PET-MAD alone, about three times as hard and from another seed. In rev-vdW-DF2 its top was over 0.1 eV lower (about 14% of a typical barrier) in 24, and that much higher in 11. Only 10 of the lower ones were converged saddles that lead to the products, and those were at most 0.5 eV lower.", "As a test of the program alone, VASP made r²SCAN+rVV10 single points on the same structures for 1099 steps of smaller fragments without spin. Its barriers differed from our DFT code's by a mean 0.004 eV (0.6% of their mean size), and by at most 0.03."], "outcome": "The top is a saddle that was converged on DFT's forces, with a negative curvature along its mode. DFT relaxations from its two sides gave the structures before and after it. Those could stop at 0.05 eV/Å, so either may be a shelf and no true minimum.", "top_above_the_reactants_eV": {"r²SCAN+rVV10": 0.67, "optB88-vdW": 0.7, "RPBE": 0.49}, "reaction_energy_eV": {"rev-vdW-DF2": -0.94, "r²SCAN+rVV10": -1.16, "optB88-vdW": -0.86, "RPBE": -0.79, "range": "0.37 eV, 39% of their mean size (0.30 eV without RPBE)", "signs": "agree"}, "rates": {"about": "By transition-state theory, at kT/h over the highest in free energy of the top and the two sides, with no tunnelling, diffusion or count of equivalent paths. Where two fragments meet, a constant is per site, and is to be multiplied by both coverages. The adsorbate's atoms vibrate harmonically on a rigid slab, with imaginary modes and those under 50 cm⁻¹ raised to that, which understates the entropy of what is loosely bound.", "°C": [200, 300, 400], "forward": {"rev-vdW-DF2_zero_point_change_to_the_top_eV": 0.06, "rev-vdW-DF2_prefactor_over_the_top_at_300_°C_per_s": "7.7e+12", "log10_rate_constant_per_s": {"rev-vdW-DF2": [4.2, 5.7, 6.8], "r²SCAN+rVV10": [5.1, 6.5, 7.4], "optB88-vdW": [4.8, 6.2, 7.2], "RPBE": [7.0, 8.0, 8.7], "range": [2.8, 2.3, 1.9], "range_without_RPBE": [0.9, 0.8, 0.6]}}, "backward": {"rev-vdW-DF2_zero_point_change_to_the_top_eV": 0.07, "rev-vdW-DF2_prefactor_over_the_top_at_300_°C_per_s": "1.7e+13", "log10_rate_constant_per_s": {"rev-vdW-DF2": [-5.6, -2.3, 0.0], "r²SCAN+rVV10": [-7.1, -3.5, -1.0], "optB88-vdW": [-4.1, -1.1, 1.0], "RPBE": [-1.2, 1.3, 3.1], "range": [5.9, 4.8, 4.1], "range_without_RPBE": [3.0, 2.4, 2.0]}}}, "in_rev-vdW-DF2": {"apart": {"Ru(cyclo[CCHCHCHCH])(Cp)*": "Ru to 5 Ru; C to 1 Ru (×8)", "Ru(Cp)*": "Ru to 5 Ru; C to 1 Ru (×4)", "cyclo[CCHCHCHCH]*": "C to 3 Ru; C to 2 Ru (×2); C to 1 Ru (×2)"}, "along_the_path": {"before": {"eV_against_the_top_on_the_structures_mesh": -0.21, "parting_Ru1–C12_Å": 2.12, "bonded": "Ru to 5 Ru; C to 1 Ru (×5)"}, "top": {"eV_against_the_top_on_the_structures_mesh": 0.0, "parting_Ru1–C12_Å": 2.65, "bonded": "Ru to 5 Ru; C to 2 Ru; C to 1 Ru (×4)"}, "after": {"eV_against_the_top_on_the_structures_mesh": -0.46, "parting_Ru1–C12_Å": 3.55, "bonded": "Ru to 5 Ru; C to 2 Ru; C to 1 Ru (×4)"}}, "at_the_top": {"bonds_to_the_slab_Å": {"Ru1–Ru(s)": [2.66, 2.67, 2.78, 2.8, 2.83], "C12–Ru(s)": [2.07, 2.27], "C13–Ru(s)": [2.3], "C15–Ru(s)": [2.27], "C17–Ru(s)": [2.26], "C19–Ru(s)": [2.24]}, "own_bonds_Å": {"Ru1–C2": 2.23, "Ru1–C4": 2.26, "C2–C4": 1.43, "Ru1–C6": 2.23, "C4–C6": 1.43, "Ru1–C8": 2.25, "C6–C8": 1.44, "Ru1–C10": 2.23, "C2–C10": 1.44, "C8–C10": 1.43, "C12–C13": 1.47, "C13–C15": 1.43, "C15–C17": 1.43, "C12–C19": 1.45, "C17–C19": 1.44}, "bader_charge_e": -0.28, "bader_charges_e": {"Ru1": 0.31, "C2": -0.09, "C4": -0.09, "C6": -0.1, "C8": -0.1, "C10": -0.09, "C12": -0.3, "C13": -0.13, "C15": -0.09, "C17": -0.12, "C19": -0.12}, "work_function_eV": {"clean": 4.87, "with_it": 4.12}, "d_band_centre_of_the_bonded_atoms_when_clean_eV": -1.43, "largest_move_of_a_slab_atom_Å": 0.18, "wavenumbers_cm-1": "115i 64 68 87 97 106 125 139 194 270 310 318 324 340 358 543 546 552 570 761 776 777 784 788 789 795 804 821 827 862 873 878 947 973 990 997 1031 1035 1038 1053 1094 1129 1233 1242 1282 1333 1339 1343 1366 1385 1398 3021 3085 3093 3104 3106 3118 3139 3142 3155", "structure_Å": "Ru1 0.00 0.00 0.87; C2 -0.45 -0.68 2.94; H3 -0.26 -1.70 3.27; C4 -1.66 -0.18 2.38; H5 -2.58 -0.75 2.24; C6 -1.46 1.20 2.06; H7 -2.20 1.87 1.63; C8 -0.14 1.57 2.47; H9 0.28 2.58 2.44; C10 0.49 0.41 3.00; H11 1.50 0.35 3.40; C12 2.20 -1.42 1.31; C13 3.49 -1.23 1.98; H14 3.96 -0.28 2.21; C15 4.06 -2.51 2.28; H16 5.02 -2.68 2.77; C17 3.12 -3.51 1.90; H18 3.20 -4.59 2.08; C19 1.98 -2.85 1.31; H20 1.06 -3.35 1.01; Ru(s) 0.47 -1.13 -1.50; Ru(s) -0.82 1.28 -1.48; Ru(s) -2.12 -1.00 -0.71; Ru(s) 2.47 0.03 -0.15; Ru(s) 1.18 2.30 -0.14; Ru(s) 3.77 -2.42 0.03"}}, "notes": ["Whatever has over nine atoms other than H is in a wider cell than the rest. Each energy is taken against its own cell's clean slab."], "doubts": ["Some of these results are doubtful; see the notes after them."], "notes_on_the_results": {"doubts": ["Ru(cyclo[CCHCHCHCH])(Cp)* has a ring that lies on the slab, and holds its Ru by only one carbon, so it's well on the way to splitting.", "Ru(Cp)* has a ring that lies on the slab, and holds its Ru by only one carbon, so it's well on the way to splitting."]}, "run_times": ["a search for a fragment's poses with the learned potential PET-MAD (120 atoms): 1,267 s on 16 vCPUs (Intel Xeon).", "a search for a step's saddles with the learned potential PET-MAD (120 atoms): 1,195 s on 16 vCPUs (Intel Xeon).", "rev-vdW-DF2 search for a saddle and its ends in our DFT code, with the learned potential PET-MAD choosing the steps (120 atoms): 5,057 s on 16 vCPUs (Intel Xeon).", "rev-vdW-DF2 relaxation of a slab in our DFT code (100 atoms): 60 s on 16 vCPUs (AMD EPYC).", "rev-vdW-DF2 single point on a slab in our DFT code, with a search for lower electronic states, 3 runs (100 to 120 atoms): 44 to 1,873 s each on 16 vCPUs (AMD EPYC, Intel Xeon).", "r²SCAN+rVV10 single point on a slab in our DFT code, with a search for lower electronic states, 2 runs (100 to 120 atoms): 226 to 334 s each on 16 vCPUs (AMD EPYC).", "optB88-vdW single point on a slab in our DFT code, with a search for lower electronic states, 2 runs (100 to 120 atoms): 54 to 139 s each on 16 vCPUs (AMD EPYC, Intel Xeon).", "RPBE single point on a slab in our DFT code, with a search for lower electronic states, 2 runs (100 to 120 atoms): 59 to 177 s each on 16 vCPUs (Intel Xeon).", "searches for saddles and their ends with a learned potential, and not DFT (120 atoms): 25 s on one shared H100.", "rev-vdW-DF2 force constants of an adsorbate by finite differences in our DFT code, 4 runs (120 atoms): 1,131 to 1,668 s each on 16 vCPUs (AMD EPYC)."]}